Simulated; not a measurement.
{"formula": "CaGe2O5", "space_group": "P-1", "property": "electronic permittivity and Born charges", "method": {"name": "HSE06 perturbation theory, with the ions held, on the structure from r²SCAN", "program": "dft", "known_error": "In our tests of HSE06 on 19 crystals without moments, the electronic permittivity was typically 2% from the measured one, and at worst 35% too low."}, "notes": ["The indices and the reflectance, at normal incidence, hold well below the gap and above the vibrations, and the polarisability is by Clausius and Mossotti's relation. A single permittivity is a mean over directions, and the single index and the reflectance follow from the mean electronic permittivity. The principal indices are listed lowest first, and the birefringence is their spread.", "Tensors have x along a and y in the plane of a and b, and a Born tensor is that of the atom at its site's listed position, with a row for each direction of the field. An element's sites are numbered in the structure's order.", "The structure's stability wasn't tested in HSE06.", "The remaining notes are on the crystal's structure and ground state.", "The gap in r²SCAN is typically 20 to 30% too narrow, by our tests."], "values": {"electronic_permittivity": 3.4, "refractive_index": 1.84, "principal_refractive_indices": [1.812, 1.848, 1.867], "birefringence": 0.055, "reflectance_below_the_gap": 0.088, "electronic_polarisability_Å3_per_formula_unit": 9.63, "electronic_permittivity_tensor": [[3.4, -0.09, 0.04], [-0.09, 3.37, 0.01], [0.04, 0.01, 3.41]], "born_charges_e": [{"site": "Ca", "mean": 2.46, "tensor": [[2.61, -0.08, 0.09], [-0.08, 2.49, 0.05], [0.03, 0.03, 2.28]]}, {"site": "Ge1", "mean": 4.29, "tensor": [[4.65, 0.07, -0.24], [0.08, 3.9, -0.13], [0.34, 0.25, 4.3]]}, {"site": "Ge2", "mean": 4.34, "tensor": [[3.95, -0.18, -0.04], [-0.08, 4.64, -0.2], [0.34, 0.32, 4.44]]}, {"site": "Ge3", "mean": 3.3, "tensor": [[3.35, -0.2, 0.25], [-0.24, 3.34, 0.31], [-0.12, -0.09, 3.22]]}, {"site": "O1", "mean": -2.07, "tensor": [[-1.83, 0.15, 0.31], [0.14, -1.73, 0.46], [0.23, 0.4, -2.64]]}, {"site": "O2", "mean": -2.0, "tensor": [[-2.34, 0.18, 0.44], [0.17, -1.84, -0.18], [0.42, -0.19, -1.84]]}, {"site": "O3", "mean": -2.0, "tensor": [[-1.65, -0.05, -0.17], [-0.01, -2.64, -0.57], [-0.11, -0.63, -1.71]]}, {"site": "O4", "mean": -2.0, "tensor": [[-1.95, 0.37, -0.29], [0.38, -2.16, 0.38], [-0.29, 0.4, -1.89]]}, {"site": "O5", "mean": -2.01, "tensor": [[-2.49, -0.32, -0.49], [-0.35, -1.74, -0.27], [-0.49, -0.22, -1.79]]}]}, "structure": {"cell": {"a": 5.423, "b": 5.535, "c": 6.882, "alpha": 105.18, "beta": 101.94, "gamma": 106.74}, "sites": [["Ca", "2i", 0.3388, 0.6808, 0.2307], ["Ge", "1a", 0, 0, 0], ["Ge", "1b", 0, 0, 0.5], ["Ge", "2i", 0.3113, 0.6807, 0.742], ["O", "2i", 0.068, 0.9298, 0.2459], ["O", "2i", 0.0786, 0.685, 0.8848], ["O", "2i", 0.2597, 0.3571, 0.5811], ["O", "2i", 0.3, 0.8868, 0.5889], ["O", "2i", 0.3778, 0.2345, 0.0655]], "relaxed_in": "r²SCAN", "starting_structure": "a measured one from the Crystallography Open Database"}, "ground_state": {"method": "r²SCAN", "program": "dft", "energy_above_hull_meV_per_atom": 0, "magnetic_order": "none"}, "notes_on_the_results": {"notes": ["The field's k-mesh was a little too coarse. So the response is corrected by two thirds of the change that r²SCAN shows from that mesh to a converged one, since HSE06's electronic permittivity changed by about that share in our tests. Uncorrected, its mean is 3.38."]}, "run_times": {"this_property": ["HSE06 single point (16 atoms, 18 k-points): 92 s on 16 vCPUs (Intel Xeon).", "HSE06 DFPT permittivity and Born charges with their ground state (16 atoms, 18 k-points): 3.0 min on 16 vCPUs (AMD EPYC).", "r²SCAN DFPT permittivity and Born charges with their ground state, 2 runs (16 atoms): 57 s (18 k-points) and 90 s (60 k-points, 6×6×6 k-mesh for the field's response in a reduced basis) on 16 vCPUs (AMD EPYC).", "Together these used 1.9 vCPU-hours."]}}